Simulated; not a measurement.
{"formula": "ZnSn2O5", "space_group": "Cmcm", "property": "lattice thermal conductivity", "of": {"temperature_K": 300}, "method": {"name": "harmonic phonons by finite displacements in r²SCAN", "program": "Our DFT code for the forces and phonopy 4.13 for the interpolation, with our own scripts for the force constants and sums", "known_error": "In our tests of r²SCAN, 11 of 136 crystals with a measured structure had an imaginary mode, and in 7 crystals whose lowest mode was at 20i to 73i cm⁻¹, VASP's lay within 9 cm⁻¹ of it."}, "notes": ["Wavevectors q are in the reciprocal axes of the conventional cell.", "The values leave out spin–orbit coupling.", "The remaining notes are on the crystal's structure and ground state.", "The gap of an oxide of Zn, Cd, In or tetravalent Sn in r²SCAN is often half the real one."], "caution": "Some of these results are doubtful; see the notes after them.", "values": {"conductivity_W_per_m_K": null}, "structure": {"cell": {"a": 3.937, "b": 10.326, "c": 10.28}, "sites": [["Zn", "4c", 0, 0.1823, 0.25], ["Sn", "8f", 0, 0.1368, 0.567], ["O", "4c", 0, 0.7752, 0.25], ["O", "8f", 0, 0.0513, 0.1135], ["O", "8f", 0, 0.3076, 0.06]], "relaxed_in": "r²SCAN", "starting_structure": "a calculated one from the Alexandria database"}, "ground_state": {"method": "r²SCAN", "program": "our DFT code", "energy_above_hull_meV_per_atom": 85, "magnetic_order": "none"}, "notes_on_the_results": {"notes": ["No conductivity was calculated, since the Boltzmann equation needs every phonon to be real.", "There are imaginary modes at 1 of the 7 wavevectors that were calculated. The lowest calculated mode is 34i cm⁻¹ at q = (2/5, 0, 0). It has 76% of its kinetic energy on O and 17% on Sn. O moves furthest. So the crystal would distort at 0 K, unless zero-point motion prevents it. Heat can make such a structure stable, which harmonic phonons can't show."]}, "run_times": {"this_property": ["Our DFT code, r²SCAN single point, 2 runs (16 atoms): 14 s (128 k-points) and 18 s (135 k-points) on 4 vCPUs (AMD EPYC).", "Our DFT code, r²SCAN single point, 72 runs: from 11 s (16 atoms, 128 k-points) to 84 s (80 atoms, 3×3×3 k-mesh) on 16 vCPUs (AMD EPYC), summing to 33 min.", "Our DFT code, r²SCAN DFPT permittivity and Born charges with their ground state (16 atoms, 80 k-points, further k-points of its own for the field's response): 52 s on 16 vCPUs (AMD EPYC).", "phonopy, phonon spectrum and thermal properties from given force constants (16 atoms): 4 s on 4 vCPUs (AMD EPYC).", "phonopy, phonon density of states from given force constants (16 atoms): 4 s on 4 vCPUs (AMD EPYC).", "Together these used 9.2 vCPU-hours."]}}